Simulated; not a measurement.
{"formula": "HgTcO4F", "space_group": "C2/m", "property": "band gap", "method": {"name": "HSE06, without phonons or spin–orbit coupling, but for the values that name the coupling", "program": "dft", "known_error": "In our tests on 25 oxides of early transition metals to which it gave 2 to 4 eV, HSE06 missed the measured gap, mostly an edge of absorption, by 0.4 eV on average, and was usually too wide."}, "notes": ["The change that spin–orbit coupling makes to the gap is from HSE06 made self-consistent with it.", "Coordinates of k are in the reciprocal axes of the conventional cell."], "structure": {"cell": {"a": 9.166, "b": 7.566, "c": 7.635, "beta": 112.16}, "sites": [["Hg", "4i", 0.2014, 0, 0.1358], ["Tc", "4i", 0.3642, 0, 0.7308], ["O", "4i", 0.3345, 0, 0.4982], ["O", "4i", 0.4319, 0, 0.1353], ["O", "8j", 0.2217, 0.3167, 0.2201], ["F", "4i", 0.0131, 0, 0.8264]], "relaxed_in": "r²SCAN+rVV10", "starting_structure": "a calculated one from the Alexandria database"}, "values": {"band_gap_eV": 3.74, "gap_type": "indirect", "valence_top_at": "zone-boundary point k = (0, 0, 0.5)", "conduction_bottom_at": "zone-boundary point k = (1, 0, −0.5)", "least_direct_gap_eV": 3.9, "least_direct_gap_at": "zone-boundary point k = (1, 0, −0.5)", "band_gap_with_spin_orbit_eV": 3.66, "least_direct_gap_with_spin_orbit_eV": 3.8}, "ground_state": {"method": "r²SCAN+rVV10", "program": "dft", "energy_above_hull_meV_per_atom": 48, "band_gap_eV": 2.68, "band_gap_with_spin_orbit_eV": 2.6, "magnetic_order": "none"}, "run_times": {"this_property": ["HSE06 single point with band energies, 2 runs (14 atoms): 6 s (18 k-points, bands at 1 k-point) and 24 s (45 k-points, bands at 6 k-points) on 16 vCPUs (Intel Xeon).", "HSE06+SOC single point with band energies (14 atoms, 18 k-points, bands at 1 k-point): 39 s on 16 vCPUs (Intel Xeon).", "Together these used 18 vCPU-minutes."]}}